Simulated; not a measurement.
{"series": "Ions by the loss of L from InMeL (L neutral), in the gas", "what_changes": "the ligand L", "about": "These values are gathered from the members' own records, and the series may have further members that aren't given here. A pair of members is compared in the methods that have both. The methods disagree on it if two put it in opposite orders, each by more than any stated margin, and it's otherwise too close to tell if one is within that margin. Signs are counted likewise. A percentage is null where the mean size is within the margin. Agreement between methods doesn't show that they're right.", "quantities": [{"quantity": "the threshold at 0 K of dissociative ionisation, in eV", "methods_and_checks": ["A threshold is the least energy that an electron has to bring for the parts at rest, with no barrier or resonance calculated, and a negative one means that the step gives out energy. Single points in PySCF, in a triple-zeta basis with diffuse functions (quadruple zeta for CCSD(T)), on ωB97X-D3(BJ) structures, with a shared spin–orbit shift and, unless the value is vertical, zero-point energy. A member may never have been made. Each ion has the lowest form that any start reached. Other isomers weren't searched for, and may lie lower. The check that follows covers only the members that are marked as within it. On 16 measured thresholds of dissociative ionisation (of halomethanes, three hydrides and three carbonyls), ωB97M-V is off by a mean of 0.25 eV (2.1%), which passes the limit of 3% that was set beforehand, as do its trends."], "members": [{"member": "e⁻ + InMe(PH3) → InMe⁺ + PH3 + 2 e⁻ (L = PH3, phosphine)", "ωB97M-V": 7.53, "PBE0-D3(BJ)": 7.46, "r²SCAN-D4": 7.42, "B2GP-PLYP-D3(BJ)": 7.5, "CCSD(T)": 7.55}, {"member": "e⁻ + InMe(AsH3) → InMe⁺ + AsH3 + 2 e⁻ (L = AsH3, arsine)", "ωB97M-V": 7.51, "PBE0-D3(BJ)": 7.44, "r²SCAN-D4": 7.39, "B2GP-PLYP-D3(BJ)": 7.5, "CCSD(T)": 7.52}, {"member": "e⁻ + InMe(NH3) → InMe⁺ + NH3 + 2 e⁻ (L = NH3, ammine)", "ωB97M-V": 7.73, "PBE0-D3(BJ)": 7.63, "r²SCAN-D4": 7.62, "B2GP-PLYP-D3(BJ)": 7.64, "CCSD(T)": 7.73}, {"member": "e⁻ + InMe(NMe3) → InMe⁺ + NMe3 + 2 e⁻ (L = NMe3, trimethylamine)", "ωB97M-V": 7.87, "PBE0-D3(BJ)": 7.76, "r²SCAN-D4": 7.77, "B2GP-PLYP-D3(BJ)": 7.84, "CCSD(T)": 7.93}, {"member": "e⁻ + InMe(OH2) → InMe⁺ + H2O + 2 e⁻ (L = OH2, aqua)", "ωB97M-V": 7.64, "PBE0-D3(BJ)": 7.51, "r²SCAN-D4": 7.52, "B2GP-PLYP-D3(BJ)": 7.55, "CCSD(T)": 7.64}], "agreement": {"margin": 0.05, "all methods": {"on_each_member's_sign": {"agree": 5, "disagree": 0}, "on_each_pair's_order": {"agree": 7, "disagree": 0, "too_close_to_tell": 3}}, "PBE0-D3(BJ) against ωB97M-V": {"on_each_member's_sign": {"agree": 5, "disagree": 0}, "on_each_pair's_order": {"agree": 8, "disagree": 0, "too_close_to_tell": 2}, "mean_difference": -0.096, "mean_absolute_difference_as_percent_of_the_mean_size": 1.3, "mean_absolute_difference_in_changes_between_members_as_percent_of_their_mean_size": 17.4}, "r²SCAN-D4 against ωB97M-V": {"on_each_member's_sign": {"agree": 5, "disagree": 0}, "on_each_pair's_order": {"agree": 9, "disagree": 0, "too_close_to_tell": 1}, "mean_difference": -0.112, "mean_absolute_difference_as_percent_of_the_mean_size": 1.5, "mean_absolute_difference_in_changes_between_members_as_percent_of_their_mean_size": 5.4}, "B2GP-PLYP-D3(BJ) against ωB97M-V": {"on_each_member's_sign": {"agree": 5, "disagree": 0}, "on_each_pair's_order": {"agree": 7, "disagree": 0, "too_close_to_tell": 3}, "mean_difference": -0.05, "mean_absolute_difference_as_percent_of_the_mean_size": 0.7, "mean_absolute_difference_in_changes_between_members_as_percent_of_their_mean_size": 23.9}, "CCSD(T) against ωB97M-V": {"on_each_member's_sign": {"agree": 5, "disagree": 0}, "on_each_pair's_order": {"agree": 9, "disagree": 0, "too_close_to_tell": 1}, "mean_difference": 0.018, "mean_absolute_difference_as_percent_of_the_mean_size": 0.2, "mean_absolute_difference_in_changes_between_members_as_percent_of_their_mean_size": 15.2}}}, {"quantity": "the threshold at 0 K of dissociative attachment, with the electron on what remains, in eV", "methods_and_checks": ["A threshold is the least energy that an electron has to bring for the parts at rest, with no barrier or resonance calculated, and a negative one means that the step gives out energy. Single points in PySCF, in a triple-zeta basis with diffuse functions (quadruple zeta for CCSD(T)), on ωB97X-D3(BJ) structures, with a shared spin–orbit shift and, unless the value is vertical, zero-point energy. A member may never have been made. Each ion has the lowest form that any start reached. Other isomers weren't searched for, and may lie lower. Thresholds of attachment aren't checked against measurements."], "members": [{"member": "e⁻ + InMe(PH3) → InMe⁻ + PH3 (L = PH3, phosphine)", "ωB97M-V": 0.02, "PBE0-D3(BJ)": -0.05, "r²SCAN-D4": -0.13, "B2GP-PLYP-D3(BJ)": 0.07, "CCSD(T)": -0.03}, {"member": "e⁻ + InMe(AsH3) → InMe⁻ + AsH3 (L = AsH3, arsine)", "ωB97M-V": 0.0, "PBE0-D3(BJ)": -0.07, "r²SCAN-D4": -0.16, "B2GP-PLYP-D3(BJ)": 0.07, "CCSD(T)": -0.05}, {"member": "e⁻ + InMe(NH3) → InMe⁻ + NH3 (L = NH3, ammine)", "ωB97M-V": 0.22, "PBE0-D3(BJ)": 0.12, "r²SCAN-D4": 0.07, "B2GP-PLYP-D3(BJ)": 0.21, "CCSD(T)": 0.15}, {"member": "e⁻ + InMe(NMe3) → InMe⁻ + NMe3 (L = NMe3, trimethylamine)", "ωB97M-V": 0.36, "PBE0-D3(BJ)": 0.25, "r²SCAN-D4": 0.21, "B2GP-PLYP-D3(BJ)": 0.42, "CCSD(T)": 0.35}, {"member": "e⁻ + InMe(OH2) → InMe⁻ + H2O (L = OH2, aqua)", "ωB97M-V": 0.13, "PBE0-D3(BJ)": 0.0, "r²SCAN-D4": -0.04, "B2GP-PLYP-D3(BJ)": 0.12, "CCSD(T)": 0.06}], "agreement": {"margin": 0.05, "all methods": {"on_each_member's_sign": {"agree": 2, "disagree": 2, "too_close_to_tell": 1}, "on_each_pair's_order": {"agree": 7, "disagree": 0, "too_close_to_tell": 3}}, "PBE0-D3(BJ) against ωB97M-V": {"on_each_member's_sign": {"agree": 2, "disagree": 0, "too_close_to_tell": 3}, "on_each_pair's_order": {"agree": 8, "disagree": 0, "too_close_to_tell": 2}, "mean_difference": -0.096, "mean_absolute_difference_as_percent_of_the_mean_size": 65.8, "mean_absolute_difference_in_changes_between_members_as_percent_of_their_mean_size": 17.4}, "r²SCAN-D4 against ωB97M-V": {"on_each_member's_sign": {"agree": 2, "disagree": 0, "too_close_to_tell": 3}, "on_each_pair's_order": {"agree": 9, "disagree": 0, "too_close_to_tell": 1}, "mean_difference": -0.156, "mean_absolute_difference_as_percent_of_the_mean_size": 106.8, "mean_absolute_difference_in_changes_between_members_as_percent_of_their_mean_size": 5.4}, "B2GP-PLYP-D3(BJ) against ωB97M-V": {"on_each_member's_sign": {"agree": 3, "disagree": 0, "too_close_to_tell": 2}, "on_each_pair's_order": {"agree": 7, "disagree": 0, "too_close_to_tell": 3}, "mean_difference": 0.032, "mean_absolute_difference_as_percent_of_the_mean_size": 27.4, "mean_absolute_difference_in_changes_between_members_as_percent_of_their_mean_size": 25.0}, "CCSD(T) against ωB97M-V": {"on_each_member's_sign": {"agree": 3, "disagree": 0, "too_close_to_tell": 2}, "on_each_pair's_order": {"agree": 9, "disagree": 0, "too_close_to_tell": 1}, "mean_difference": -0.05, "mean_absolute_difference_as_percent_of_the_mean_size": 34.2, "mean_absolute_difference_in_changes_between_members_as_percent_of_their_mean_size": 15.2}}}]}